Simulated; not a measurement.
{"formula": "Ba3CuAg", "space_group": "C2/m", "property": "electric field gradients and quadrupole couplings", "method": {"name": "r²SCAN+rVV10", "program": "dft", "known_error": "These runs use the DFT code's usual PAW data, as the ground state did."}, "notes": ["The gradients are for atoms at rest. Vzz is the tensor's principal value of largest size. A coupling is the size of eQVzz/h, for the isotope's tabulated quadrupole moment Q (Stone, IAEA, INDC(NDS)-0833, 2021). A site's number counts its element's sites in the structure's order.", "The remaining notes are on the crystal's structure and ground state.", "r²SCAN+rVV10 can give a metal moments that are too large, or that the real one lacks, and can choose the wrong order."], "caution": "Some of these results are doubtful; see the notes after them.", "values": {"sites": {"Ba1": {"Vzz_1e21_V_per_m2": 4.04, "asymmetry": 0.28, "isotope": "137Ba", "quadrupole_coupling_size_MHz": 23.1, "highest_NQR_line_MHz": 11.7}, "Ba2": {"Vzz_1e21_V_per_m2": -1.35, "asymmetry": 0.47, "isotope": "137Ba", "quadrupole_coupling_size_MHz": 7.72, "highest_NQR_line_MHz": 4.0}, "Ba3": {"Vzz_1e21_V_per_m2": -1.91, "asymmetry": 0.92, "isotope": "137Ba", "quadrupole_coupling_size_MHz": 10.9, "highest_NQR_line_MHz": 6.17}, "Cu": {"Vzz_1e21_V_per_m2": -4.55, "asymmetry": 0.82, "Vzz_axis": "along b", "isotope": "63Cu", "quadrupole_coupling_size_MHz": 24.2, "highest_NQR_line_MHz": 13.4}, "Ag": {"Vzz_1e21_V_per_m2": -4.5, "asymmetry": 0.29}}}, "structure": {"cell": {"a": 19.041, "b": 4.4, "c": 9.966, "beta": 101.28}, "sites": [["Ba", "4i", 0.0602, 0, 0.3411], ["Ba", "4i", 0.2224, 0, 0.7015], ["Ba", "4i", 0.3974, 0, 0.0435], ["Cu", "4i", 0.2322, 0, 0.0332], ["Ag", "4i", 0.4287, 0, 0.3978]], "relaxed_in": "r²SCAN+rVV10", "starting_structure": "a calculated one from the Alexandria database"}, "ground_state": {"method": "r²SCAN+rVV10", "program": "dft", "energy_above_hull_meV_per_atom": 30, "magnetic_order": "ferromagnetic", "kind_of_order_is_decided_in_this_method": false}, "notes_on_the_results": {"notes": ["By Löwdin's projections in the DFT code, Cu's d orbitals hold 9.78 electrons, and dxy + dx²−y² − (dxz + dyz)/2 − dz² is 0.00, with z along the axis of Vzz. These counts move charge from anions to cations, so they compare only between sites with like neighbours, and to about 0.03 electron. A positive imbalance makes Vzz more positive, but uneven p orbitals, which aren't counted, often outweigh it.", "At Ba1, Ba2, Ba3 and Ag, a coarser mesh of k-points may change the gradient by up to a quarter, or by 0.04 × 10²¹ V/m² where it is small.", "Where the asymmetry is near 1, Vzz's sign and axis say little.", "The remaining notes are on the crystal's structure and ground state.", "The magnetic order is undecided, since no order with opposed spins was tried."]}, "run_times": {"this_property": ["r²SCAN+rVV10 single point with electric field gradients (10 atoms, 1,120 k-points, spin-polarised): 4.7 min on 16 vCPUs (Intel Xeon).", "r²SCAN+rVV10 single point with electric field gradients on a coarser k-mesh as a check (10 atoms, 540 k-points, spin-polarised): 9.8 min on 16 vCPUs (Intel Xeon).", "r²SCAN+rVV10 single point (10 atoms, 240 k-points, spin-polarised): 12 min on 16 vCPUs (AMD EPYC).", "Together these used 7.1 vCPU-hours."]}}